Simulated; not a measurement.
{"formula": "V", "space_group": "Fddd", "property": "electric field gradients and quadrupole couplings", "method": {"name": "r²SCAN", "program": "dft", "known_error": "In our tests on 74 crystals, 83 quadrupole couplings of various elements lay typically 10% from the measured ones, and within 25% four times in five, though small ones can be far off."}, "notes": ["The gradients are for atoms at rest. Vzz is the tensor's principal value of largest size. A coupling is the size of eQVzz/h, for the isotope's tabulated quadrupole moment Q (Stone, IAEA, INDC(NDS)-0833, 2021)."], "values": {"sites": {"V": {"Vzz_1e21_V_per_m2": 3.13, "asymmetry": 0.7, "Vzz_axis": "along a (towards a neighbouring V)", "isotope": "51V", "quadrupole_coupling_size_MHz": 3.94, "highest_NQR_line_MHz": 0.799}}}, "structure": {"origin_choice": 2, "cell": {"a": 2.414, "b": 4.984, "c": 8.924}, "sites": [["V", "8a", 0.125, 0.125, 0.125]], "relaxed_in": "r²SCAN", "starting_structure": "a calculated one from the Alexandria database"}, "ground_state": {"method": "r²SCAN", "program": "dft", "energy_above_hull_meV_per_atom": 96, "magnetic_order": "none"}, "notes_on_the_results": {"notes": ["By Löwdin's projections, V's d orbitals hold 4.04 electrons, and dxy + dx²−y² − (dxz + dyz)/2 − dz² is −0.17, with z along the axis of Vzz. These counts move charge from anions to cations, so they compare only between sites with like neighbours, and to about 0.03 electron. A positive imbalance makes Vzz more positive, but uneven p orbitals, which aren't counted, often outweigh it.", "The remaining notes are on the crystal's structure and ground state.", "The crystal lies 96 meV per atom above another structure of this formula, a measured one (COD 4302557) in space group Im-3m."]}, "run_times": {"this_property": ["r²SCAN single point with electric field gradients (2 atoms, 43,200 k-points): 18 s on 16 vCPUs (Intel Xeon).", "r²SCAN single point with electric field gradients (2 atoms, 14,580 k-points): 17 s on 4 vCPUs (AMD EPYC).", "r²SCAN single point (2 atoms, 8,748 k-points): 35 s on 4 vCPUs (Intel Xeon).", "Together these used 8.3 vCPU-minutes."]}}